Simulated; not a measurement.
{"formula": "CsRbMn2Br6", "space_group": "C2/c", "property": "magnetic ordering temperature, exchange couplings and magnons", "method": {"name": "r²SCAN+U+rVV10 (U = 1.7 eV on Mn) fit to collinear orders' energies, with a classical Monte Carlo", "program": "The DFT code and UppASD 6.0.2", "known_error": "On oxides and fluorides with a U it was mostly too low, and came within a quarter of the measured ordering temperature for 7 of 9 in our first test but only 1 of 11 in a second, where it gave 0.1 to 2 times the measured one, and it was far too high for a ferromagnetic iodide."}, "notes": ["These values belong to the calculated collinear order, which may well not be the real one, and another order would have others.", "The couplings are from the energies of collinear orders, with the relaxed crystal held. 14 runs were made, in cells of up to 40 atoms. The k-meshes have 6 to 12 points.", "The Curie–Weiss temperature is much rougher than an ordering temperature, and can have the wrong sign where couplings compete.", "A coupling's neighbours are the number of such pairs that an atom of its first site has, on average.", "With the same couplings, quantum spins S would have mean-field and Curie–Weiss temperatures (S + 1)/S times as large as these classical ones.", "With a U the couplings and magnons may still be too strong. Classical spins order too low, which can hide that in the temperature.", "The remaining notes are on the crystal's structure and ground state.", "In our tests on five chlorides and bromides, the gap in r²SCAN with a U was up to 1.5 eV too narrow.", "r²SCAN+U+rVV10 can choose the wrong magnetic order, or give one to a crystal that really has none."], "caution": "Some of these results are doubtful; see the notes after them.", "values": {"neel_temperature_K": null, "mean_field_temperature_K": null, "curie_weiss_temperature_K": -46, "model_keeps_the_order": null, "magnon_bandwidth_meV": null, "mean_spins_with_what_they_induce_μB": {"Mn": 5.0}, "chief_couplings": [{"pair": "Mn–Mn", "distance_Å": 4.55, "neighbours": 2, "spins": "opposed", "J_meV": -5.75}, {"pair": "Mn–Mn", "distance_Å": 5.97, "neighbours": 1, "spins": "opposed", "J_meV": -0.09}, {"pair": "Mn–Mn", "distance_Å": 6.68, "neighbours": 1, "spins": "parallel", "J_meV": -0.06}, {"pair": "Mn–Mn", "distance_Å": 7.78, "neighbours": 2, "spins": "parallel", "J_meV": -0.07}]}, "structure": {"cell": {"a": 15.293, "b": 13.234, "c": 7.779, "beta": 104.75}, "sites": [["Cs", "4e", 0, 0.1802, 0.25], ["Rb", "4e", 0, 0.6127, 0.25], ["Mn", "8f", 0.218, 0.089, 0.746], ["Br", "8f", 0.1156, 0.4123, 0.172], ["Br", "8f", 0.1641, 0.2602, 0.6512], ["Br", "8f", 0.1415, 0.0353, -0.0059]], "relaxed_in": "r²SCAN+U+rVV10 (U = 1.7 eV on Mn)", "starting_structure": "a calculated one from the Alexandria database"}, "ground_state": {"method": "r²SCAN+U+rVV10", "program": "dft", "energy_above_hull_meV_per_atom": 101, "magnetic_order": "antiferromagnetic"}, "notes_on_the_results": {"notes": ["They are fitted to E = −Σ J e·e over pairs of unit vectors, so a positive J favours parallel spins. There are 7 couplings, out to 7.8 Å, which take in those of longer bonds. Of the couplings, 3 are too small to tell from none, and taken as none. The fit misses the energies by 0.03 meV per spin, where those energies span 12 meV per spin.", "All of one atom's couplings add up to: Mn +11.4 meV. In such a sum each counts as positive where it favours this order. In the model, parallel spins lie 12 meV per spin above this order, with the structure held.", "Cooled in UppASD, the model ends in another collinear order, 0.06 meV per spin below this order. That gain is 1.0% of the cooled state's energy. In that state the Mn–Mn pairs at 6.68 Å that are parallel in this order have a mean cosine of −1.00. The gain is under twice what the fit misses its own energies by, so it doesn't show which state is really lower.", "In a classical Monte Carlo (UppASD) the cooled state orders at 6.7 K, against 45 K in mean field. Since that state isn't the collinear order that was calculated, neither of its temperatures is given as a value. Its couplings of over a twentieth of the strongest join the spins only into chains. The Monte Carlo's figure then rests on what little holds the order together, and on the shape of the sample that was simulated, so it isn't given as a value. Whether and where the real crystal orders would also depend on quantum fluctuations and on the anisotropy, which is left out.", "The remaining notes are on the crystal's structure and ground state.", "The crystal's relaxation moved far from the starting structure."]}, "run_times": {"this_property": ["r²SCAN+U+rVV10 single point, 14 runs (spin-polarised): from 10 s (20 atoms, 12 k-points) to 26 s (40 atoms, 9 k-points) on 16 vCPUs (Intel Xeon), summing to 4.1 min.", "UppASD, classical Heisenberg Monte Carlo temperature scan with the model's ground state (4 spins and 12 couplings per cell, supercells of some thousands of spins): 28 s on 16 vCPUs (Intel Xeon).", "Together these used 73 vCPU-minutes."]}}